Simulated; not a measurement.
{"formula": "C16H21NO2", "space_group": "P2_1", "property": "electric field gradients and quadrupole couplings", "method": {"name": "r²SCAN+rVV10", "program": "dft", "known_error": "In our tests on 74 crystals, 83 quadrupole couplings of various elements lay typically 10% from the measured ones, and within 25% four times in five, though small ones can be far off."}, "notes": ["The gradients are for atoms at rest. Vzz is the tensor's principal value of largest size. A coupling is the size of eQVzz/h, for the isotope's tabulated quadrupole moment Q (Stone, IAEA, INDC(NDS)-0833, 2021). A site's number counts its element's sites in the structure's order.", "Our tests had no ²H, and no ¹⁴N in a molecule. Where water or a CH₃, NH₃ or NH₄ group turns, a measured coupling is an average, and can be far smaller.", "The remaining notes are on the crystal's structure and ground state.", "In a crystal of molecules, the gap in r²SCAN+rVV10 was typically 35 to 45% narrower than by G₀W₀ in our tests."], "caution": "Some of these results are doubtful; see the notes after them.", "values": {"sites": {"C1": {"Vzz_1e21_V_per_m2": 2.46, "asymmetry": 0.28}, "C2": {"Vzz_1e21_V_per_m2": 2.94, "asymmetry": 0.11}, "C3": {"Vzz_1e21_V_per_m2": 3.14, "asymmetry": 0.09}, "C4": {"Vzz_1e21_V_per_m2": 2.66, "asymmetry": 0.48}, "C5": {"Vzz_1e21_V_per_m2": 3.04, "asymmetry": 0.12}, "C6": {"Vzz_1e21_V_per_m2": 2.76, "asymmetry": 0.14}, "C7": {"Vzz_1e21_V_per_m2": 2.73, "asymmetry": 0.22}, "C8": {"Vzz_1e21_V_per_m2": 3.55, "asymmetry": 0.63}, "C9": {"Vzz_1e21_V_per_m2": 3.8, "asymmetry": 0.46}, "C10": {"Vzz_1e21_V_per_m2": -0.9, "asymmetry": 0.89}, "C11": {"Vzz_1e21_V_per_m2": 0.6, "asymmetry": 0.67}, "C12": {"Vzz_1e21_V_per_m2": 0.45, "asymmetry": 0.05}, "C13": {"Vzz_1e21_V_per_m2": 0.68, "asymmetry": 0.58}, "C14": {"Vzz_1e21_V_per_m2": -3.51, "asymmetry": 0.96}, "C15": {"Vzz_1e21_V_per_m2": -0.79, "asymmetry": 0.77}, "C16": {"Vzz_1e21_V_per_m2": -0.63, "asymmetry": 0.79}, "H1": {"Vzz_1e21_V_per_m2": 2.63, "asymmetry": 0.07, "isotope": "2H", "quadrupole_coupling_size_MHz": 0.182, "highest_NQR_line_MHz": 0.139}, "H2": {"Vzz_1e21_V_per_m2": 2.88, "asymmetry": 0.07, "isotope": "2H", "quadrupole_coupling_size_MHz": 0.199, "highest_NQR_line_MHz": 0.153}, "H3": {"Vzz_1e21_V_per_m2": 2.87, "asymmetry": 0.04, "isotope": "2H", "quadrupole_coupling_size_MHz": 0.198, "highest_NQR_line_MHz": 0.151}, "H4": {"Vzz_1e21_V_per_m2": 2.93, "asymmetry": 0.06, "isotope": "2H", "quadrupole_coupling_size_MHz": 0.203, "highest_NQR_line_MHz": 0.155}, "H5": {"Vzz_1e21_V_per_m2": 2.6, "asymmetry": 0.07, "isotope": "2H", "quadrupole_coupling_size_MHz": 0.18, "highest_NQR_line_MHz": 0.138}, "H6": {"Vzz_1e21_V_per_m2": 2.87, "asymmetry": 0.06, "isotope": "2H", "quadrupole_coupling_size_MHz": 0.199, "highest_NQR_line_MHz": 0.152}, "H7": {"Vzz_1e21_V_per_m2": 2.91, "asymmetry": 0.07, "isotope": "2H", "quadrupole_coupling_size_MHz": 0.201, "highest_NQR_line_MHz": 0.154}, "H8": {"Vzz_1e21_V_per_m2": 2.76, "asymmetry": 0.01, "isotope": "2H", "quadrupole_coupling_size_MHz": 0.191, "highest_NQR_line_MHz": 0.144}, "H9": {"Vzz_1e21_V_per_m2": 2.63, "asymmetry": 0.06, "isotope": "2H", "quadrupole_coupling_size_MHz": 0.182, "highest_NQR_line_MHz": 0.139}, "H10": {"Vzz_1e21_V_per_m2": 2.61, "asymmetry": 0.01, "isotope": "2H", "quadrupole_coupling_size_MHz": 0.181, "highest_NQR_line_MHz": 0.136}, "H11": {"Vzz_1e21_V_per_m2": 2.69, "asymmetry": 0.03, "isotope": "2H", "quadrupole_coupling_size_MHz": 0.186, "highest_NQR_line_MHz": 0.141}, "H12": {"Vzz_1e21_V_per_m2": 2.79, "asymmetry": 0.03, "isotope": "2H", "quadrupole_coupling_size_MHz": 0.193, "highest_NQR_line_MHz": 0.146}, "H13": {"Vzz_1e21_V_per_m2": 2.71, "asymmetry": 0.04, "isotope": "2H", "quadrupole_coupling_size_MHz": 0.188, "highest_NQR_line_MHz": 0.142}, "H14": {"Vzz_1e21_V_per_m2": 2.8, "asymmetry": 0.03, "isotope": "2H", "quadrupole_coupling_size_MHz": 0.193, "highest_NQR_line_MHz": 0.147}, "H15": {"Vzz_1e21_V_per_m2": 2.79, "asymmetry": 0.03, "isotope": "2H", "quadrupole_coupling_size_MHz": 0.193, "highest_NQR_line_MHz": 0.146}, "H16": {"Vzz_1e21_V_per_m2": 2.83, "asymmetry": 0.03, "isotope": "2H", "quadrupole_coupling_size_MHz": 0.196, "highest_NQR_line_MHz": 0.148}, "H17": {"Vzz_1e21_V_per_m2": 2.83, "asymmetry": 0.03, "isotope": "2H", "quadrupole_coupling_size_MHz": 0.196, "highest_NQR_line_MHz": 0.148}, "H18": {"Vzz_1e21_V_per_m2": 2.72, "asymmetry": 0.02, "isotope": "2H", "quadrupole_coupling_size_MHz": 0.188, "highest_NQR_line_MHz": 0.142}, "H19": {"Vzz_1e21_V_per_m2": 2.84, "asymmetry": 0.02, "isotope": "2H", "quadrupole_coupling_size_MHz": 0.196, "highest_NQR_line_MHz": 0.148}, "H20": {"Vzz_1e21_V_per_m2": 2.7, "asymmetry": 0.01, "isotope": "2H", "quadrupole_coupling_size_MHz": 0.187, "highest_NQR_line_MHz": 0.14}, "H21": {"Vzz_1e21_V_per_m2": 2.8, "asymmetry": 0.04, "isotope": "2H", "quadrupole_coupling_size_MHz": 0.194, "highest_NQR_line_MHz": 0.147}, "O1": {"Vzz_1e21_V_per_m2": -14.7, "asymmetry": 0.24, "isotope": "17O", "quadrupole_coupling_size_MHz": 9.1, "highest_NQR_line_MHz": 2.7}, "O2": {"Vzz_1e21_V_per_m2": -19.1, "asymmetry": 0.83, "isotope": "17O", "quadrupole_coupling_size_MHz": 11.8, "highest_NQR_line_MHz": 3.22}, "N": {"Vzz_1e21_V_per_m2": -8.62, "asymmetry": 0.15, "Vzz_axis": "at 84° to its shortest bond (to C)", "isotope": "14N", "quadrupole_coupling_size_MHz": 4.26, "highest_NQR_line_MHz": 3.36}}}, "structure": {"cell": {"a": 7.245, "b": 9.58, "c": 10.099, "beta": 107.35}, "sites": [["C", "2a", 0.0368, 0, 0.3253], ["C", "2a", 0.0464, 0.9465, 0.0946], ["C", "2a", 0.0583, 0.5671, 0.9541], ["C", "2a", 0.0688, 0.6213, 0.7231], ["C", "2a", 0.0933, 0.9125, 0.2347], ["C", "2a", 0.1176, 0.6531, 0.8636], ["C", "2a", 0.1216, 0.7155, 0.6204], ["C", "2a", 0.1999, 0.9504, 0.7168], ["C", "2a", 0.2239, 0.6365, 0.5285], ["C", "2a", 0.3298, 0.1632, 0.8606], ["C", "2a", 0.3355, 0.0752, 0.7354], ["C", "2a", 0.4242, 0.3055, 0.8628], ["C", "2a", 0.4257, 0.2058, 0.244], ["C", "2a", 0.442, 0.7989, 0.6458], ["C", "2a", 0.4614, 0.4325, 0.3767], ["C", "2a", 0.4598, 0.5366, 0.263], ["H", "2a", -0.0112, 0.766, 0.5566], ["H", "2a", 0.0767, 0.974, 0.435], ["H", "2a", 0.0917, 0.5937, 0.063], ["H", "2a", 0.0899, 0.8801, 0.0225], ["H", "2a", 0.1297, 0.6144, 0.4245], ["H", "2a", 0.1765, 0.8195, 0.2751], ["H", "2a", 0.2013, 0.7464, 0.9011], ["H", "2a", 0.1794, 0.1765, 0.8585], ["H", "2a", 0.2827, 0.5375, 0.5778], ["H", "2a", 0.2707, 0.138, 0.6413], ["H", "2a", 0.3143, 0.4091, 0.3774], ["H", "2a", 0.3052, 0.1708, 0.2794], ["H", "2a", 0.4018, 0.1051, 0.9555], ["H", "2a", 0.3543, 0.363, 0.7674], ["H", "2a", 0.3822, 0.6303, 0.2769], ["H", "2a", 0.3673, 0.2629, 0.1471], ["H", "2a", 0.4102, 0.369, 0.9491], ["H", "2a", 0.3818, 0.4933, 0.1614], ["H", "2a", 0.4221, 0.7975, 0.128], ["H", "2a", 0.4578, 0.9753, 0.5221], ["H", "2a", 0.4977, 0.6147, 0.7777], ["O", "2a", 0.0366, 0.9619, 0.7297], ["O", "2a", 0.3743, 0.7265, 0.5169], ["N", "2a", 0.2602, 0.8265, 0.6793]], "relaxed_in": "r²SCAN+rVV10", "starting_structure": "a measured one from the Crystallography Open Database"}, "ground_state": {"method": "r²SCAN+rVV10", "program": "dft", "energy_above_hull_meV_per_atom": 131, "magnetic_order": "none"}, "notes_on_the_results": {"notes": ["By Löwdin's projections, N's p orbital along the axis of Vzz holds 1.59 electrons, and the two across it 1.18 each on average. These counts move charge from anions to cations, so they compare only between sites with like neighbours, and to about 0.03 electron. In our tests such counts followed large changes of a gradient, but not always those of about 10%.", "Where the asymmetry is near 1, Vzz's sign and axis say little.", "The remaining notes are on the crystal's structure and ground state.", "Its volume ends 7% smaller than in the measured structure from which it began. The calculation leaves out thermal and zero-point expansion."]}, "run_times": {"this_property": ["r²SCAN+rVV10 single point with electric field gradients (80 atoms, 60 k-points): 40 s on 16 vCPUs (Intel Xeon).", "r²SCAN+rVV10 single point (80 atoms, 60 k-points): 68 s on 16 vCPUs (Intel Xeon).", "Together these used 29 vCPU-minutes."]}}